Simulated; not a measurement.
{"molecule": "Ni(CO)2(PF3)", "what": "How dicarbonyl(trifluorophosphine)nickel ionises, takes up an electron and breaks into ions, in the gas", "formula": "C2F3NiO2P", "ligands": {"CO": "carbonyl", "PF3": "trifluorophosphine"}, "about": "Each species is calculated as one molecule in vacuum, in its lowest form found. Molecules are chosen to fill series, and some have never been made.", "series": ["The ions of M(CO)2(PF3), in the gas", "The ions of Ni(CO)2L (L neutral), in the gas", "The ions of Ni(CO)ₙ(PF3), in the gas", "The ions of Ni(CO)₃₋ₙ(PF3)ₙ, in the gas", "Ions by the loss of CO from M(CO)2(PF3), in the gas", "Ions by the loss of CO from Ni(CO)2L (L neutral), in the gas", "Ions by the loss of CO from Ni(CO)ₙ(PF3), in the gas", "Ions by the loss of PF3 from M(CO)2(PF3), in the gas", "Ions by the loss of L from Ni(CO)2L (L neutral), in the gas", "Ions by the loss of PF3 from Ni(CO)ₙ(PF3), in the gas"], "method": {"program": "PySCF 2.15.1, with density fitting. Our own code converges most of its orbitals, by direct minimisation, moves the atoms, and does some of its sums in a faster order.", "structures": "Relaxed in ωB97X-D3(BJ) and def2-TZVP (def2-SVP on C and H past 12 atoms), with core potentials beyond Kr, and with diffuse s and p functions for an anion. Differences of its forces gave the harmonic vibrations. Hirshfeld's charges and spins rest on spherical, spin-restricted Hartree–Fock atoms in their ground configurations, with fractional fillings.", "search": "A neutral's shapes, conformers and spins were searched with the learned potential OrbMol-v2, and then with DFT. Each ion was relaxed in its likely spins, first in def2-SVP, from the neutral's structure, from forms that the potential proposed and, with up to 8 atoms, from stretched and bent ones. It's the lowest form that any start reached, even if its bonds changed. Other isomers weren't searched for, and may lie lower.", "energies": "Differences of single points on those structures, with all electrons and scalar relativity (X2C), in x2c-TZVPPall with diffuse s, p and d functions (on H, x2c-TZVPall with a diffuse s). Each electronic state is the lowest found in ωB97X-D3(BJ), and the other methods start from it. Open shells are unrestricted, and so is a singlet where that was found to lower it. The main method is ωB97M-V, whose VV10 term is added after convergence, and B2GP-PLYP is a double hybrid. Each species has the spin that is lowest in ωB97M-V, unless all three other functionals put another lower. PBE0, and r²SCAN more so, tend to spread a hole or an extra electron too widely, which makes such ions too stable. An anion counts only if it holds its electron, in ωB97M-V and at its own structure, since the energy of one that doesn't depends on the basis.", "shared_terms": "Every method's value includes the same spin–orbit shift, from two-component X2C with Boettger's screening, in a split-valence basis, with 30% exact and 70% non-collinear Slater exchange, whose spin part is scaled where a transition metal's spin would otherwise change. In tests that scaling itself lowered a state by up to 0.14 eV (2% of an ionisation energy), and which states had it isn't recorded. The shift can also miss much of a degenerate level's lowering, which matters most in small radicals of heavy metals. Adiabatic values and thresholds are for 0 K, with the same unscaled zero-point energies. Vertical ones have none. An affinity is positive where the anion lies below the neutral.", "neutrals_whose_search_was_refined_in_PBE0-D3(BJ)_in_dft": ["Ni(CO)2(PF3)", "CO", "Ni(CO)2", "PF3"]}, "checks_against_measurements": ["On 24 measured vertical ionisation energies of transition metals' compounds (d⁰ and d¹⁰ halides and oxides, metallocenes and two carbonyls), ωB97M-V is off by a mean of 0.22 eV (2.3%), which passes the limit of 5% that was set beforehand, as do its trends. It had no case like this one, so this counts as unchecked.", "On 23 measured adiabatic ionisation energies of transition metals' compounds (small oxides, carbonyls, Cp compounds and three monofluorides), ωB97M-V is off by a mean of 0.22 eV (2.9%), which passes the limit of 5% that was set beforehand, as do its trends. It had no case like this one, so this counts as unchecked.", "On 36 measured adiabatic electron affinities of transition metals' compounds (mostly oxides and carbonyls, with only two halides), ωB97M-V is off by a mean of 0.20 eV (9.8%), which passes the limit of 12% that was set beforehand, as do its trends. It had no case like this one, so this counts as unchecked.", "On 14 measured vertical detachment energies (two thirds of them of metal halides' closed-shell anions), ωB97M-V is off by a mean of 0.13 eV (2.7%), but that is too few to judge. It gave no value for 1 more. Its mean signed error is -2.0%, and its largest is 0.22 eV. Its differences between related molecules are 17% off, and 5 of the 5 that are clearly not zero have the right sign. The other methods' mean errors are PBE0-D3(BJ) 11.1% on 14, r²SCAN-D4 15.0% on 14, B2GP-PLYP-D3(BJ) 5.4% on 14, CCSD(T) 1.2% on 14.", "On 16 measured thresholds of dissociative ionisation (of halomethanes, three hydrides and three carbonyls), ωB97M-V is off by a mean of 0.25 eV (2.1%), which passes the limit of 3% that was set beforehand, as do its trends. It had no case like this one, so this counts as unchecked.", "Vertical affinities and the other thresholds have no check of their own."], "check_of_the_search": "120 of these molecules, of up to 25 atoms, were drawn at random and calculated again from other starts, with twice the search. Of 63 main-group ones, 59 kept their ionisation energies and adiabatic affinity within 0.05 eV (about 0.5% of an ionisation energy), and in 1 a value changed by over 0.2 eV or only one search found the ion. Of 57 with a transition metal, 54 kept their ionisation energies and adiabatic affinity within 0.05 eV (about 0.5% of an ionisation energy), and in none a value changed by over 0.2 eV or only one search found the ion.", "check_in_a_second_code": "Psi4 1.11 repeated ωB97M-V's single points for 56 small molecules drawn at random, from its own first guess and with no search for the electronic state. Of 99 adiabatic ionisation energies and affinities, 88 agree within 0.02 eV (about 0.2% of an ionisation energy, or 1% of an affinity), and 9 differ by over 0.1 eV. In 8 of those Psi4's total energies are the higher, as they would be if it stopped in a higher state. The median difference is 0.3 meV. ", "doubts": ["Some of these results are doubtful; see the notes after them."], "ionisation": {"vertical_ionisation_energy": {"eV": {"ωB97M-V": 8.36, "PBE0-D3(BJ)": 8.47, "r²SCAN-D4": 8.98, "B2GP-PLYP-D3(BJ)": 10.05}, "agreement": "They agree on its sign, and span 1.69 eV (20% of ωB97M-V's).", "of_which_eV": {"spin–orbit": -0.01}}, "adiabatic_ionisation_energy": {"eV": {"ωB97M-V": 7.64, "PBE0-D3(BJ)": 7.81, "r²SCAN-D4": 8.47, "B2GP-PLYP-D3(BJ)": 9.49}, "agreement": "They agree on its sign, and span 1.85 eV (24% of ωB97M-V's).", "of_which_eV": {"zero-point": -0.01, "spin–orbit": 0.0}}, "the_ion's_relaxation_from_the_neutral's_structure_in_ωB97M-V_eV": -0.72, "the_orbital_that_is_emptied_in_ωB97M-V": {"percent_on": {"Ni 3d": 84, "Ni 4s": 6}, "rms_radius_Å": 1.0, "without_that_electron_it_is_a": "doublet"}}, "attachment": {"vertical_electron_affinity": {"eV": {"ωB97M-V": 0.9, "PBE0-D3(BJ)": 1.13, "r²SCAN-D4": 1.3, "B2GP-PLYP-D3(BJ)": 0.87}, "agreement": "They agree on its sign, and span 0.43 eV (48% of ωB97M-V's).", "of_which_eV": {"spin–orbit": 0.0}}, "adiabatic_electron_affinity": {"eV": {"ωB97M-V": 1.17, "PBE0-D3(BJ)": 1.42, "r²SCAN-D4": 1.65, "B2GP-PLYP-D3(BJ)": 1.33}, "agreement": "They agree on its sign, and span 0.48 eV (41% of ωB97M-V's).", "of_which_eV": {"zero-point": 0.02, "spin–orbit": 0.0}}, "anion's_vertical_detachment_energy": {"eV": {"ωB97M-V": 1.4, "PBE0-D3(BJ)": 1.63, "r²SCAN-D4": 1.79, "B2GP-PLYP-D3(BJ)": 1.55}, "agreement": "They agree on its sign, and span 0.39 eV (28% of ωB97M-V's).", "of_which_eV": {"spin–orbit": 0.0}}, "the_ion's_relaxation_from_the_neutral's_structure_in_ωB97M-V_eV": -0.25, "the_extra_electron's_orbital_in_the_relaxed_anion_in_ωB97M-V": {"percent_on": {"C 2p": 46, "P 3p": 19, "O 2p": 17, "beyond the free atoms' filled and partly filled shells": 14}, "rms_radius_Å": 2.3, "without_that_electron_it_is_a": "singlet"}}, "breaking": {"a_threshold_is": "The least energy that an electron has to bring, for two parts at rest in their lowest forms. An ion can appear later than that, since no barrier or rate of breaking is calculated, and attachment happens only at the molecule's resonances, which aren't calculated either. A negative threshold means that the step gives out energy. To break a bond into neutrals or an ion pair, an electron usually has to excite the molecule first, which can take several eV more than the energy given. Only the breaks that are listed were calculated, and another, such as one within a ligand or the loss of H2 or HX, may need less.", "breaks": [{"parts": [{"species": "Ni(CO)(PF3)", "name": "carbonyl(trifluorophosphine)nickel", "spins": {"Ni(CO)(PF3)": "singlet", "Ni(CO)(PF3)⁺": "doublet", "Ni(CO)(PF3)⁻": "doublet"}, "in_ωB97M-V_eV": {"adiabatic ionisation energy": 7.19, "adiabatic electron affinity": 0.64}}, {"species": "CO", "name": "carbon monoxide", "spins": {"CO": "singlet", "CO⁺": "doublet"}, "in_ωB97M-V_eV": {"adiabatic ionisation energy": 14.21}, "notes": ["No form of CO⁻ was found that holds its electron and lies less than 1 eV above CO, in ωB97X-D3(BJ) and without zero-point energy."]}], "thresholds": [{"bond dissociation energy at 0 K": "Ni(CO)2(PF3) → Ni(CO)(PF3) + CO", "eV": {"ωB97M-V": 1.41, "PBE0-D3(BJ)": 1.61, "r²SCAN-D4": 1.87, "B2GP-PLYP-D3(BJ)": 1.85}, "agreement": "They agree on its sign, and span 0.46 eV (33% of ωB97M-V's).", "of_which_eV": {"zero-point": -0.08, "spin–orbit": 0.0}}, {"dissociative ionisation": "e⁻ + Ni(CO)2(PF3) → Ni(CO)(PF3)⁺ + CO + 2 e⁻", "eV": {"ωB97M-V": 8.6, "PBE0-D3(BJ)": 8.96, "r²SCAN-D4": 9.93, "B2GP-PLYP-D3(BJ)": 10.67}, "agreement": "They agree on its sign, and span 2.07 eV (24% of ωB97M-V's).", "of_which_eV": {"zero-point": -0.07, "spin–orbit": -0.01}, "dissociation_energy_of_Ni(CO)2(PF3)⁺_into_these_in_ωB97M-V_eV": 0.96}, {"dissociative ionisation": "e⁻ + Ni(CO)2(PF3) → Ni(CO)(PF3) + CO⁺ + 2 e⁻", "eV": {"ωB97M-V": 15.63, "PBE0-D3(BJ)": 15.59, "r²SCAN-D4": 15.7, "B2GP-PLYP-D3(BJ)": 15.88}, "agreement": "They agree on its sign, and span 0.29 eV (2% of ωB97M-V's).", "of_which_eV": {"zero-point": -0.08, "spin–orbit": 0.0}, "dissociation_energy_of_Ni(CO)2(PF3)⁺_into_these_in_ωB97M-V_eV": 7.99}, {"dissociative attachment": "e⁻ + Ni(CO)2(PF3) → Ni(CO)(PF3)⁻ + CO", "eV": {"ωB97M-V": 0.78, "PBE0-D3(BJ)": 0.8, "r²SCAN-D4": 0.93, "B2GP-PLYP-D3(BJ)": 2.7}, "agreement": "They agree on its sign, and span 1.92 eV (246% of ωB97M-V's).", "of_which_eV": {"zero-point": -0.13, "spin–orbit": 0.0}, "dissociation_energy_of_Ni(CO)2(PF3)⁻_into_these_in_ωB97M-V_eV": 1.95}, {"ion pair": "e⁻ + Ni(CO)2(PF3) → Ni(CO)(PF3)⁻ + CO⁺ + e⁻", "eV": {"ωB97M-V": 14.99, "PBE0-D3(BJ)": 14.78, "r²SCAN-D4": 14.76, "B2GP-PLYP-D3(BJ)": 16.72}, "agreement": "They agree on its sign, and span 1.96 eV (13% of ωB97M-V's).", "of_which_eV": {"zero-point": -0.12, "spin–orbit": 0.0}}]}, {"parts": [{"species": "Ni(CO)2", "name": "dicarbonylnickel", "spins": {"Ni(CO)2": "singlet", "Ni(CO)2⁺": "doublet", "Ni(CO)2⁻": "doublet"}, "in_ωB97M-V_eV": {"adiabatic ionisation energy": 7.22, "adiabatic electron affinity": 0.46}}, {"species": "PF3", "name": "phosphorus trifluoride", "spins": {"PF3": "singlet", "PF3⁺": "doublet", "PF3⁻": "doublet"}, "in_ωB97M-V_eV": {"adiabatic ionisation energy": 11.4, "adiabatic electron affinity": -0.36}}], "thresholds": [{"bond dissociation energy at 0 K": "Ni(CO)2(PF3) → Ni(CO)2 + PF3", "eV": {"ωB97M-V": 1.24, "PBE0-D3(BJ)": 1.32, "r²SCAN-D4": 1.49, "B2GP-PLYP-D3(BJ)": 1.54}, "agreement": "They agree on its sign, and span 0.30 eV (24% of ωB97M-V's).", "of_which_eV": {"zero-point": -0.06, "spin–orbit": 0.0}}, {"dissociative ionisation": "e⁻ + Ni(CO)2(PF3) → Ni(CO)2⁺ + PF3 + 2 e⁻", "eV": {"ωB97M-V": 8.46, "PBE0-D3(BJ)": 8.82, "r²SCAN-D4": 9.8, "B2GP-PLYP-D3(BJ)": 10.53}, "agreement": "They agree on its sign, and span 2.07 eV (24% of ωB97M-V's).", "of_which_eV": {"zero-point": -0.05, "spin–orbit": -0.01}, "dissociation_energy_of_Ni(CO)2(PF3)⁺_into_these_in_ωB97M-V_eV": 0.82}, {"dissociative ionisation": "e⁻ + Ni(CO)2(PF3) → Ni(CO)2 + PF3⁺ + 2 e⁻", "eV": {"ωB97M-V": 12.64, "PBE0-D3(BJ)": 12.5, "r²SCAN-D4": 12.51, "B2GP-PLYP-D3(BJ)": 12.8}, "agreement": "They agree on its sign, and span 0.30 eV (2% of ωB97M-V's).", "of_which_eV": {"zero-point": -0.03, "spin–orbit": 0.0}, "dissociation_energy_of_Ni(CO)2(PF3)⁺_into_these_in_ωB97M-V_eV": 5.0}, {"dissociative attachment": "e⁻ + Ni(CO)2(PF3) → Ni(CO)2⁻ + PF3", "eV": {"ωB97M-V": 0.78, "PBE0-D3(BJ)": 0.65, "r²SCAN-D4": 0.71, "B2GP-PLYP-D3(BJ)": 2.84}, "agreement": "They agree on its sign, and span 2.19 eV (281% of ωB97M-V's).", "of_which_eV": {"zero-point": -0.08, "spin–orbit": 0.0}, "dissociation_energy_of_Ni(CO)2(PF3)⁻_into_these_in_ωB97M-V_eV": 1.95}, {"dissociative attachment": "e⁻ + Ni(CO)2(PF3) → Ni(CO)2 + PF3⁻", "eV": {"ωB97M-V": 1.6, "PBE0-D3(BJ)": 1.53, "r²SCAN-D4": 1.66, "B2GP-PLYP-D3(BJ)": 1.88}, "agreement": "They agree on its sign, and span 0.35 eV (22% of ωB97M-V's).", "of_which_eV": {"zero-point": -0.14, "spin–orbit": 0.0}, "dissociation_energy_of_Ni(CO)2(PF3)⁻_into_these_in_ωB97M-V_eV": 2.77}, {"ion pair": "e⁻ + Ni(CO)2(PF3) → Ni(CO)2⁺ + PF3⁻ + e⁻", "eV": {"ωB97M-V": 8.83, "PBE0-D3(BJ)": 9.03, "r²SCAN-D4": 9.97, "B2GP-PLYP-D3(BJ)": 10.87}, "agreement": "They agree on its sign, and span 2.04 eV (23% of ωB97M-V's).", "of_which_eV": {"zero-point": -0.13, "spin–orbit": -0.01}}]}], "notes": ["In ωB97M-V the lowest dissociative ionisation here is e⁻ + Ni(CO)2(PF3) → Ni(CO)2⁺ + PF3 + 2 e⁻, at 8.46 eV. It's the lowest in the other methods too.", "In ωB97M-V the lowest dissociative attachment here is e⁻ + Ni(CO)2(PF3) → Ni(CO)(PF3)⁻ + CO, at 0.78 eV. Another is lower in PBE0-D3(BJ), r²SCAN-D4 and B2GP-PLYP-D3(BJ)."]}, "structures": [{"species": "Ni(CO)2(PF3)", "spin": "singlet", "in_ωB97X-D3(BJ)": {"parts": [{"part": "Ni", "count": 1, "Hirshfeld_charge_e": -0.07}, {"part": "CO", "count": 2, "distances_Å": {"Ni–C": 1.807}, "Hirshfeld_charge_e": 0.01}, {"part": "PF3", "count": 1, "distances_Å": {"Ni–P": 2.093}, "Hirshfeld_charge_e": 0.06}], "angles_degrees": {"C–Ni–C": [123], "C–Ni–P": [117, 120]}, "zero_point_energy_eV": 0.714, "atoms_Å": "Ni 0.000 0.000 0.000; C -1.673 0.362 -0.578; O -2.720 0.580 -0.956; C 0.574 0.370 1.671; O 0.949 0.594 2.719; F 1.018 -1.247 -2.787; P 1.369 -0.909 -1.296; F 2.727 -0.181 -1.574; F 1.925 -2.318 -0.896"}}, {"species": "Ni(CO)2(PF3)⁺", "spin": "doublet", "⟨S²⟩_in_ωB97M-V": 0.76, "starts_relaxed": {"by the learned potential": 18, "by DFT": 3}, "in_ωB97X-D3(BJ)": {"parts": [{"part": "Ni", "count": 1, "Hirshfeld_charge_e": 0.21, "Hirshfeld_spin": 0.88}, {"part": "CO", "count": 2, "distances_Å": {"Ni–C": 1.951}, "Hirshfeld_charge_e": 0.24, "Hirshfeld_spin": 0.04}, {"part": "PF3", "count": 1, "distances_Å": {"Ni–P": 2.265}, "Hirshfeld_charge_e": 0.32, "Hirshfeld_spin": 0.04}], "angles_degrees": {"C–Ni–C": [156], "C–Ni–P": [102]}, "zero_point_energy_eV": 0.708, "atoms_Å": "Ni 0.000 0.000 0.000; C -1.628 0.027 -1.075; O -2.542 0.031 -1.717; C 1.120 0.351 1.560; O 1.786 0.543 2.435; F 1.219 -0.775 -2.922; P 1.471 -0.980 -1.416; F 2.944 -0.551 -1.285; F 1.584 -2.512 -1.326"}}, {"species": "Ni(CO)2(PF3)⁻", "spin": "doublet", "⟨S²⟩_in_ωB97M-V": 0.77, "starts_relaxed": {"by the learned potential": 18, "by DFT": 2}, "in_ωB97X-D3(BJ)": {"parts": [{"part": "Ni", "count": 1, "Hirshfeld_charge_e": -0.26, "Hirshfeld_spin": 0.16}, {"part": "CO", "count": 2, "distances_Å": {"Ni–C": 1.768}, "Hirshfeld_charge_e": -0.24, "Hirshfeld_spin": 0.29}, {"part": "PF3", "count": 1, "distances_Å": {"Ni–P": 2.025}, "Hirshfeld_charge_e": -0.26, "Hirshfeld_spin": 0.25}], "angles_degrees": {"C–Ni–C": [125], "C–Ni–P": [117, 118]}, "zero_point_energy_eV": 0.696, "atoms_Å": "Ni 0.000 0.000 0.000; C -1.648 0.264 -0.584; O -2.719 0.432 -0.990; C 0.581 0.455 1.606; O 0.982 0.750 2.651; F 1.034 -0.957 -2.853; P 1.311 -0.864 -1.279; F 2.822 -0.350 -1.439; F 1.755 -2.405 -1.157"}}], "notes_on_the_results": {"doubts": ["ωB97M-V lies 0.36 eV outside the other functionals' range for e⁻ + Ni(CO)2(PF3) → Ni(CO)2⁺ + PF3 + 2 e⁻ (and over 0.3 eV for 1 more threshold), so the main value is unsure. In smaller compounds of transition metals where it did so, CCSD(T) usually lay towards the others.", "The double hybrid lies 2.06 eV outside the other functionals' range for e⁻ + Ni(CO)2(PF3) → Ni(CO)2⁻ + PF3 (and over 0.6 eV for the adiabatic ionisation energy, the vertical ionisation energy and 5 more thresholds). Either side may be wrong, as where one determinant describes a species badly.", "In the reference determinant of B2GP-PLYP-D3(BJ), Ni(CO)(PF3)⁻ is a mixture of spins (⟨S²⟩ is 1.26, against 0.75 for a pure doublet), which makes B2GP-PLYP-D3(BJ) less sure.", "In the reference determinant of B2GP-PLYP-D3(BJ), Ni(CO)2⁻ is a mixture of spins (⟨S²⟩ is 1.35, against 0.75 for a pure doublet), which makes B2GP-PLYP-D3(BJ) less sure.", "In the reference determinant of B2GP-PLYP-D3(BJ), Ni(CO)2(PF3)⁻ at the neutral's structure is a mixture of spins (⟨S²⟩ is 0.95, against 0.75 for a pure doublet), which makes B2GP-PLYP-D3(BJ) less sure."]}, "run_times": ["ωB97X-D3(BJ) relaxations of a neutral species, with its vibrations, and its single points in four functionals and with spin–orbit coupling, and its ions at that structure, its Hartree–Fock orbitals and its dipole in small fields, in PySCF, 2 runs (7 to 9 atoms): 1,358 to 1,675 s each on 8 vCPUs (AMD EPYC, Intel Xeon).", "search over the ions' shapes, conformers and spins, with the learned potential OrbMol-v2, 4 runs (4 to 9 atoms): 16 to 32 s each on 4 vCPUs (AMD EPYC, Intel Xeon).", "ωB97X-D3(BJ) relaxations of a cation, with its vibrations, and its single points in four functionals and with spin–orbit coupling, in PySCF, 2 runs (7 to 9 atoms): 829 to 2,271 s each on 8 vCPUs (AMD EPYC, Intel Xeon).", "ωB97X-D3(BJ) relaxations of an anion, with its vibrations, and its single points in four functionals and with spin–orbit coupling, in PySCF, 2 runs (7 to 9 atoms): 1,463 to 1,604 s each on 8 vCPUs (AMD EPYC, Intel Xeon).", "search over shapes, conformers and spins, with the learned potential OrbMol-v2 (7 atoms): 28 s on 4 vCPUs (Intel Xeon).", "ωB97X-D3(BJ) relaxations of a neutral species, with its vibrations, and its single points in four functionals and with spin–orbit coupling, and its ions at that structure, its Hartree–Fock orbitals and its dipole in small fields, in PySCF, 3 runs (2 to 5 atoms): 21 to 325 s each on 4 vCPUs (AMD EPYC).", "ωB97X-D3(BJ) relaxations of a cation, with its vibrations, and its single points in four functionals and with spin–orbit coupling, in PySCF, 3 runs (2 to 5 atoms): 26 to 322 s each on 4 vCPUs (AMD EPYC).", "ωB97X-D3(BJ) relaxations of an anion, in PySCF (2 atoms): 14 s on 4 vCPUs (AMD EPYC).", "ωB97X-D3(BJ) relaxations of an anion, with its vibrations, and its single points in four functionals and with spin–orbit coupling, in PySCF, 2 runs (4 to 5 atoms): 226 to 874 s each on 4 vCPUs (AMD EPYC)."]}